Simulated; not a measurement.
{"formula": "LaCr2Al20", "space_group": "Fd-3m", "property": "electric field gradients and quadrupole couplings", "method": {"name": "r²SCAN", "program": "dft", "known_error": "In our tests on 74 crystals, none a known magnet or with a U, 83 quadrupole couplings lay typically 10% from the measured ones, but small ones can be far off, and in four salts with nearly degenerate d orbitals Fe's Mössbauer splittings were mostly 1.6 to 3 times too large."}, "notes": ["The gradients are for atoms at rest. Vzz is the tensor's principal value of largest size. A coupling is the size of eQVzz/h, for the isotope's tabulated quadrupole moment Q (Stone, IAEA, INDC(NDS)-0833, 2021). A site's number counts its element's sites in the structure's order.", "The gradients are those of the magnetic state, whose order, uneven filling of the orbitals or slight distortion can give a site a gradient or an asymmetry that the structure's symmetry forbids. Where it makes a site's atoms differ, the largest is given. An NQR line leaves out the hyperfine field of that order, which would split it.", "The remaining notes are on the crystal's structure and ground state.", "r²SCAN puts the magnetic metals Cr, Fe and Co too low in energy beside many of their compounds, so one that has been made can seem unstable, most of all where that element is among its competing phases.", "r²SCAN can give a metal moments that are too large, or that the real one lacks, and can choose the wrong order."], "caution": "Some of these results are doubtful; see the notes after them.", "structure": {"origin_choice": 2, "cell": {"a": 14.443}, "sites": [["La", "8a", 0.125, 0.125, 0.125], ["Cr", "16d", 0.5, 0.5, 0.5], ["Al", "16c", 0, 0, 0], ["Al", "48f", 0.4894, 0.125, 0.125], ["Al", "96g", 0.0579, 0.0579, 0.3277]], "relaxed_in": "r²SCAN", "starting_structure": "a measured one from the Crystallography Open Database"}, "values": {"sites": {"La": {"Vzz_1e21_V_per_m2": 0.0}, "Cr": {"Vzz_1e21_V_per_m2": -1.7, "asymmetry": 0.0, "isotope": "53Cr", "quadrupole_coupling_size_MHz": 6.15, "highest_NQR_line_MHz": 3.08}, "Al1": {"Vzz_1e21_V_per_m2": -1.25, "asymmetry": 0.0, "Vzz_axis": "along ⟨111⟩ (towards a neighbouring La)", "isotope": "27Al", "quadrupole_coupling_size_MHz": 4.45, "highest_NQR_line_MHz": 1.33}, "Al2": {"Vzz_1e21_V_per_m2": -2.9, "asymmetry": 0.15, "Vzz_axis": "along ⟨110⟩ (towards a neighbouring Cr)", "isotope": "27Al", "quadrupole_coupling_size_MHz": 10.3, "highest_NQR_line_MHz": 3.07}, "Al3": {"Vzz_1e21_V_per_m2": 1.33, "asymmetry": 0.57, "Vzz_axis": "along ⟨110⟩", "isotope": "27Al", "quadrupole_coupling_size_MHz": 4.72, "highest_NQR_line_MHz": 1.34}}}, "ground_state": {"method": "r²SCAN", "program": "dft", "energy_above_hull_meV_per_atom": 4, "magnetic_order": "ferromagnetic"}, "notes_on_the_results": {"notes": ["By Löwdin's projections, Al1's p orbital along the axis of Vzz holds 0.65 electrons, and the two across it 0.59 each on average; Al2's p orbital along the axis of Vzz holds 0.81 electrons, and the two across it 0.68 each on average; Al3's p orbital along the axis of Vzz holds 0.67 electrons, and the two across it 0.72 each on average. These counts move charge from anions to cations, so they compare only between sites with like neighbours, and to about 0.03 electron. In our tests an imbalance of under 0.2 electron followed the gradient poorly.", "At Cr, a coarser mesh of k-points may change the gradient by up to a quarter, or by 0.04 × 10²¹ V/m² where it is small."]}, "run_times": {"this_property": ["r²SCAN single point with electric field gradients, 2 runs (46 atoms, spin-polarised): 31 s (4×4×4 k-mesh) and 45 s (5×5×5 k-mesh) on 16 vCPUs (AMD EPYC).", "r²SCAN single point (46 atoms, 5×5×5 k-mesh, spin-polarised): 44 s on 16 vCPUs (AMD EPYC).", "Together these used 32 vCPU-minutes."]}}